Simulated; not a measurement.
{"material": "amorphous Si₁O₀.₈N₀.₈ on Ge", "family": "amorphous insulators on silicon, germanium and other cubic channels", "design": {"channel": "Ge", "host": "Si", "guest": null, "share": 0.5, "nitrogen": 0.5}, "what": "band alignment of amorphous Si₁O₀.₈N₀.₈ and Ge(001), as the mean of 10 stacks", "method": "A stack is periodic, with two abrupt interfaces on Ge(001), and has no native oxide, interlayer, hydrogen or fixed charge. The insulator has just enough extra anions to take the electrons of the faces' cut bonds. The insulator was melted and quenched between the faces by the learned potential PET-MAD, with every mass set to 25 u, under restraints that keep the channel whole, its back bonds free of anions, the anions apart and the film unpolarised. Then r²SCAN relaxed it for up to about eight steps at one k-point, with the channel's inner planes held, and lined up the two sides by the potentials at their atoms. The insulator's edges are medians over 5 cells of the glass alone, which PET-MAD quenched and r²SCAN relaxed. They are from PBE0 with 1/ε∞ of exact exchange, in one snapshot of PET-MAD's zero-point and 300 K vibrations. The channel's edges are HSE06's at r²SCAN's lattice, with the valence edge raised as spin–orbit coupling raises r²SCAN's. The code is our DFT code, but for the channel's lattice and spin–orbit shift and the glass's ε∞, which are VASP's. The optical permittivity is from r²SCAN in VASP.", "check_against_measurements": {"summary": "This method failed its check, against internal photoemission from one group on 12 channels and photoemission from seven groups on silicon. Between channels, a change in the insulator's conduction edge over the channel's valence edge was 0.68 eV off (root mean square), where 0.5 was allowed and predicting no change gives 0.70. A change of insulator was 0.69 eV off for electrons, against 0.64, and 0.87 for holes, against 0.92. Without silica, both were about twice as far off as predicting no change. Against internal photoemission, the conduction edges of insulators other than silica lay 0.5 eV too low on silicon, on average, and 0.5 eV too high on germanium. Barriers for holes were 0.7 eV too high on average, and Al₂O₃'s and HfO₂'s on silicon 0.9 to 2.3 eV too high. Nine of the alloy channels weren't compared, SiGe among them. The channel's gap, which the barrier for electrons subtracts, is unchecked, as are the density, the permittivity and the bonds.", "properties": {}}, "caveats": ["The potential feels no long-range field, and it sets where the ions near the interface end up, and so the interface's dipole. Melting eight pairs again in r²SCAN moved their mean barriers by up to 0.7 eV, and the standard errors leave that out.", "A stack has a gap if r²SCAN gives it over 0.3 eV at its one k-point. The others are averaged in, and the mean is unsound if they are the majority.", "By our own rule, a cell is partly crystallised if its cations' strongest Bragg peak is over half a perfect crystal's. Glassy ones have 0.15 to 0.4 of it, and some lie between.", "The hybrid's gaps of these glasses can miss those of real films by about 2 eV either way. Silica's is 9.9 eV against a measured 8.9 (Afanas'ev and Stesmans, 2000)."], "percent_of_stacks_with_a_gap": 20.0, "channel_gap_ev": 0.618, "values": {"electron_barrier_ev": null, "hole_barrier_ev": null, "insulator_gap_ev": 6.428, "density_g_cm3": 2.489, "optical_permittivity": 2.884}, "standard_errors_of_sampling": {"electron_barrier_ev": 0.149, "hole_barrier_ev": 0.175, "insulator_gap_ev": 0.047, "density_g_cm3": 0.036, "optical_permittivity": 0.039}, "standard_deviation_between_stacks_ev": 0.382, "with_the_glass_edges_from": {"r2scan": {"electron_barrier_ev": null, "hole_barrier_ev": null}, "hse06": {"electron_barrier_ev": null, "hole_barrier_ev": null}, "dielectric_dependent_pbe0_at_rest": {"electron_barrier_ev": null, "hole_barrier_ev": null}}, "partly_crystallised_but_counted_with_the_rest": {"stacks": "0 of 10", "cells_of_the_glass": "0 of 5"}, "definitions": "The barrier for holes is the channel's valence edge less the insulator's, and that for electrons is the insulator's conduction edge less the channel's. By our own rule, the glass's valence edge passes over one filled level for every 20 anions, which in oxides usually puts it 0.2 to 0.7 eV under the highest, and with nitrogen can put it further. Its conduction edge passes over up to as many empty levels that are spread over fewer than ten atoms.", "notes_on_the_results": {"why_null": "Most of this design's stacks have no gap, so charge can cross their interfaces and pin the line-up. The mean barriers are left null, as are those of each stack with no gap."}, "run_times": ["r²SCAN and HSE06 on the channel's crystal in our DFT code (8 atoms): 44 s on 16 vCPUs (Intel Xeon).", "melt, quench and vibrations of the glass with PET-MAD, 6 runs (125 atoms): 1,807 to 3,124 s each on 4 vCPUs (AMD EPYC).", "r²SCAN relaxation of the glass in our DFT code, 5 runs (125 atoms): 89 to 434 s each on 16 vCPUs (AMD EPYC).", "levels of the glass in our DFT code, once with HSE06 and twice with dielectric-dependent PBE0, 5 runs (125 atoms): 281 to 481 s each on 16 vCPUs (AMD EPYC, Intel Xeon).", "r²SCAN relaxation of the glass in our DFT code, with no result: 279 s on 16 vCPUs (AMD EPYC).", "melt and quench of the insulator on the channel with PET-MAD, 10 runs (257 atoms): 846 to 3,329 s each on 16 vCPUs (AMD EPYC, Intel Xeon).", "r²SCAN relaxation of the stack in our DFT code, 10 runs (257 atoms): 271 to 1,049 s each on 16 vCPUs (AMD EPYC, Intel Xeon)."]}